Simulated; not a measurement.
{"formula": "La7Pt5Ag", "space_group": "Cmcm", "property": "Bader charges", "method": {"name": "r²SCAN, with Bader's analysis of the density", "program": "our DFT code", "known_error": "In our tests on over 100 crystals, our DFT code's and VASP's mean charges of an element differed by 0.01 e in the median, and by about 0.3 e at most, in perchlorates, where our DFT code's match a calculation with all the electrons."}, "notes": ["Sites are numbered by element in the order of the structure's list, and are given only where an element's atoms differ by 0.05 e or more.", "A Bader charge is not an oxidation state: in a salt it's usually smaller, and in an alloy it also counts how the atoms share the space.", "Our own script averages the atoms' charges, and gives any maximum of the density on a bond between two like atoms of a non-metal or metalloid to those atoms.", "Electrons between the atoms, as in an electride, count as an atom's unless the density has a maximum there.", "The values leave out spin–orbit coupling."], "structure": {"cell": {"a": 4.254, "b": 14.128, "c": 25.338}, "sites": [["La", "4c", 0, 0.4562, 0.25], ["La", "8f", 0, 0.0912, 0.6053], ["La", "8f", 0, 0.1763, 0.1718], ["La", "8f", 0, 0.3651, 0.5362], ["Pt", "4a", 0, 0, 0], ["Pt", "8f", 0, 0.2728, 0.072], ["Pt", "8f", 0, 0.4589, 0.6455], ["Ag", "4c", 0, 0.788, 0.25]], "relaxed_in": "r²SCAN", "starting_structure": "a calculated one from the Alexandria database"}, "values": {"mean_charges_e": {"La": 1.44, "Pt": -1.72, "Ag": -1.51}, "charges_of_unlike_sites_e": {"La1": 1.28, "La2": 1.51, "La3": 1.36, "La4": 1.55, "Pt1": -1.61, "Pt2": -1.67, "Pt3": -1.82}, "mean_basin_volumes_Å3": {"La": 24.6, "Pt": 33.7, "Ag": 39.7}}, "ground_state": {"method": "r²SCAN", "program": "our DFT code", "energy_above_hull_meV_per_atom": 32, "magnetic_order": "none"}, "run_times": {"this_property": ["Our DFT code, r²SCAN single point with Bader charges (26 atoms, 160 k-points): 1.9 min on 16 vCPUs (Intel Xeon)."]}}